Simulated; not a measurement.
{"material": "amorphous SiO₂/largely crystalline HfO₂ with an oxide layer of 75% P and 25% Ti", "family": "dipole layers between amorphous silica and largely crystalline hafnia", "design": {"dopant": "P", "codopant": "Ti", "share": 25}, "added_cations_1e14_per_cm2": {"P": 5.44, "Ti": 1.81}, "method": "Learned potentials made this structure. NEP89 quenched the two films, and PET-MAD relaxed them, and then, with every mass set to 25 u, melted the middle of the stack at 5000 K, held it at 3200 K for 4.5 ps, cooled it to 1400 K in 9 ps and then to 100 K, and relaxed it. r²SCAN at 500 eV (PAW, Γ point, dipole correction) then relaxed it for up to 12 steps, towards 0.12 eV/Å. Atoms tagged 0 stayed where the potentials put them, and those tagged 2 moved as one body. The undoped stacks' and crystalline oxides' values were calculated beforehand in the DFT code, with the same PAW files. A threshold shift is the vacuum step of a blank, which is the same stack with a layer of HfO₂, less this stack's. Each film's order is measured by the strongest Bragg peak of its outermost 12 cations, which is 1 in a perfect crystal. With only that many atoms, even a glass has a sizeable peak by chance. They are mostly atoms that are held during the melt, so either film can be less ordered nearer the layer. A cell counts only if a chain of bonds to oxygen joins the silica to the hafnia. By our own rule, a bond is within 1.25 times the sum of two covalent radii, or 3.1 Å for Ag, Cd, Hg, Tl, Pb, Bi and Po. This test wasn't applied to the blank's cells, or to those of the check against measurements. In trials with P alone, no chain of bonds joined the silica to the hafnia in 3 of 16 cells. The shift of such a cell is that of two separate faces with the oxide between them, and not of a bonded gate stack.", "check_against_measurements": "This method missed its check: for six elements, differences between mean shifts were 0.32 V off, where 0.25 was allowed and predicting no change gives 0.44. That supports a large change's direction, and not its size. The other quantities are unchecked. No measured shift was compared for P. Measured with Ti alone, in other stacks: about +0.25 V for 1 nm of its oxide (Maeng et al., Applied Physics Letters 96, 082905, 2010).", "limits": "There is no silicon channel, gate metal or fixed charge, and the layer was put at the interface by hand. The potentials have no explicit long-range electrostatics. PET-MAD's energies favour large dipoles more than r²SCAN's do, so it probably exaggerates differences between layers. The slab's free faces can set its gap. The melt's height is fixed by an assumed volume for each oxide, which the added thickness mostly repeats.", "zero_of_the_shifts": "The blank only adds HfO₂ to HfO₂, which should shift nothing, yet its vacuum step lies 0.26 ± 0.05 V from that of the stack with no layer, for an unknown cause. So the zero of these shifts is unsure by about that much, and those from the blank were mostly more negative than the measured ones.", "threshold_shift_of_all_cells_V": {"mean": -0.419, "standard_error": 0.09, "cells": 112, "mean_from_the_stack_with_no_layer": -0.178}, "r2SCAN": {"vacuum_step_hafnia_less_silica_eV": -1.392, "slab_gap_eV": 3.245, "highest_filled_state_shares": {"O": 0.95, "Si": 0.0, "Hf": 0.02, "P": 0.04, "Ti": 0.0}, "lowest_empty_state_shares": {"O": 0.21, "Si": 0.01, "Hf": 0.0, "P": 0.01, "Ti": 0.76}, "threshold_shift_V": 0.022, "largest_force_left_eV_per_angstrom": 0.075, "dopants": {"P": {"effective_coordination_number": 3.94, "oxygen_bond_angstrom": 1.534, "share_of_its_oxygens_on_Si": 0.08, "share_of_its_oxygens_on_Hf": 0.71}, "Ti": {"effective_coordination_number": 4.29, "oxygen_bond_angstrom": 1.85, "share_of_its_oxygens_on_Si": 0.44, "share_of_its_oxygens_on_Hf": 0.11}}, "strongest_Bragg_peak_of_the_outermost": {"Hf": 1.0, "Si": 0.49}, "fewest_bonds_to_cut_to_part_the_films": 4, "Si_O_Si_bridges": 44, "oxygens_on_one_Si": 8, "O_O_bonds": 0}, "structure_from_the_learned_potentials": {"cell_angstrom": [10.5, 10.5, 30.0], "elements": "O O Si O O O O Si Si O O Si O O O Si O O Si Si Si O O Si O O O Si O O Si Si O O O O O Si Si O O O Si Si O O Si O O Si O O O O O O O O O Si O Si Si O O O O Si Si O O Si Hf O O O Hf Hf O O O Hf O Hf O Hf Hf O O Hf Hf O O O O Hf O O O O Hf Hf O Hf Hf O O O O O O O O O Hf Hf Hf Hf O O O O O Hf O O Hf O O O O Hf O O O Hf Hf O O O Hf O O O O O O O O O O P O O O P O O O Ti P O P O P O Ti O O O P", "tags": "100010111010110001101101111100110011101101010001000101011110010100001000112212121111212222222122211212122112112211121222122111111112122211221221111111111111111111111111111", "positions_angstrom": [[10.198, 2.088, 11.12], [0.514, 7.755, 8.027], [7.578, 5.099, 6.065], [5.448, 2.96, 7.419], [0.212, 10.08, 12.069], [6.96, 9.418, 5.848], [7.99, 6.464, 11.734], [8.73, 2.595, 10.619], [3.105, 0.239, 9.583], [1.35, 4.02, 5.481], [6.012, 8.199, 11.556], [0.034, 3.964, 6.465], [1.943, 0.847, 10.508], [4.378, 10.256, 13.004], [3.249, 5.728, 5.711], [6.077, 6.374, 8.319], [7.47, 6.648, 5.491], [9.636, 6.119, 9.583], [0.809, 1.027, 11.636], [3.808, 7.034, 6.475], [4.171, 4.432, 11.418], [8.529, 4.063, 11.218], [5.039, 7.69, 5.646], [7.77, 4.201, 14.872], [1.374, 7.699, 11.839], [7.794, 1.173, 10.709], [8.165, 2.779, 9.042], [6.403, 6.607, 11.385], [6.71, 7.757, 7.752], [0.316, 5.029, 7.657], [7.861, 1.139, 9.055], [4.674, 9.095, 11.808], [4.504, 6.445, 7.849], [2.979, 3.756, 7.552], [3.351, 5.808, 14.906], [4.175, 9.819, 10.438], [0.126, 5.466, 11.805], [4.164, 3.02, 8.376], [9.182, 5.56, 11.053], [9.954, 8.094, 13.654], [4.05, 3.232, 5.228], [1.758, 6.152, 9.716], [5.555, 2.891, 5.813], [0.721, 8.766, 12.884], [9.461, 0.794, 8.659], [3.743, 1.508, 8.785], [9.966, 0.881, 7.13], [3.821, 8.006, 12.728], [0.534, 10.145, 6.817], [2.902, 4.169, 5.961], [2.411, 9.718, 8.556], [6.297, 6.243, 9.841], [6.595, 4.036, 5.301], [4.048, 3.166, 12.472], [0.008, 2.388, 6.853], [8.482, 2.729, 14.95], [5.343, 5.478, 11.921], [2.798, 5.259, 11.768], [1.893, 9.263, 13.946], [0.559, 6.25, 8.668], [9.084, 4.483, 5.9], [3.499, 9.132, 13.886], [1.488, 8.949, 7.471], [4.339, 3.855, 9.854], [8.576, 0.774, 6.32], [6.12, 1.372, 5.638], [6.996, 5.216, 7.6], [7.029, 0.372, 6.574], [1.533, 6.155, 11.349], [2.605, 8.134, 6.585], [6.599, 0.377, 8.198], [6.583, 7.89, 6.128], [7.981, 9.472, 17.016], [5.161, 6.009, 20.103], [6.495, 5.576, 24.764], [1.576, 0.328, 22.958], [1.897, 2.031, 19.359], [2.687, 9.075, 23.24], [7.967, 0.004, 18.788], [9.353, 3.826, 22.759], [7.806, 4.117, 19.087], [1.048, 5.301, 18.546], [8.942, 0.401, 15.953], [9.196, 4.002, 20.527], [4.052, 2.078, 24.728], [1.625, 9.428, 19.636], [0.1, 0.324, 24.345], [4.106, 0.328, 22.764], [9.301, 2.077, 24.719], [2.69, 2.078, 23.248], [7.937, 5.575, 23.236], [9.3, 5.58, 24.715], [6.496, 9.071, 24.764], [2.862, 1.985, 21.069], [1.244, 2.076, 24.772], [5.351, 0.322, 24.349], [4.103, 3.825, 22.764], [7.72, 7.269, 19.266], [0.449, 0.677, 19.7], [6.822, 3.823, 22.957], [7.912, 5.94, 17.721], [5.35, 7.323, 24.342], [2.068, 3.717, 14.554], [5.351, 3.824, 24.35], [7.938, 2.075, 23.241], [8.067, 5.687, 21.216], [8.396, 7.41, 16.273], [1.573, 3.826, 22.958], [0.478, 3.519, 19.46], [3.05, 0.305, 19.156], [9.35, 7.324, 22.752], [6.823, 0.324, 22.954], [0.052, 5.751, 20.393], [5.119, 5.822, 17.63], [6.516, 2.407, 18.723], [0.098, 3.826, 24.347], [6.267, 7.539, 20.742], [2.687, 5.577, 23.242], [1.242, 5.578, 24.766], [9.354, 0.329, 22.757], [2.791, 9.188, 21.16], [4.101, 7.323, 22.758], [6.495, 2.072, 24.768], [4.328, 0.291, 20.701], [8.555, 2.088, 20.924], [10.416, 8.985, 20.672], [9.051, 0.151, 20.419], [5.877, 1.389, 20.244], [5.026, 3.749, 19.033], [1.204, 7.469, 18.593], [2.739, 2.414, 17.56], [0.098, 7.325, 24.339], [7.927, 8.927, 21.179], [1.57, 7.326, 22.947], [4.053, 9.073, 24.714], [7.937, 9.074, 23.234], [5.225, 5.252, 15.505], [5.291, 9.066, 20.35], [6.821, 7.325, 22.947], [1.244, 9.072, 24.764], [9.366, 7.304, 20.656], [9.302, 9.076, 24.709], [4.051, 5.578, 24.719], [9.765, 5.583, 17.722], [4.41, 3.565, 16.158], [10.28, 2.429, 16.743], [9.758, 8.811, 17.921], [1.613, 1.608, 12.928], [6.746, 9.525, 15.196], [5.8, 7.162, 15.189], [3.045, 5.217, 19.102], [1.991, 5.144, 15.166], [4.195, 9.001, 15.37], [8.805, 5.354, 14.433], [1.754, 5.037, 16.668], [0.636, 8.387, 17.389], [6.35, 4.309, 14.125], [1.595, 9.548, 17.483], [5.107, 1.53, 17.393], [2.98, 2.39, 13.737], [8.979, 1.928, 16.267], [0.869, 5.864, 14.456], [3.951, 2.188, 16.648], [0.595, 7.659, 16.091], [5.682, 8.589, 15.745], [7.164, 4.68, 16.358], [9.742, 6.846, 14.945], [5.978, 8.638, 17.257], [3.541, 1.454, 15.335], [7.78, 2.128, 17.215], [4.572, 5.198, 18.933]]}, "structure_after_r2SCAN": {"cell_angstrom": [10.5, 10.5, 30.0], "elements": "O O Si O O O O Si Si O O Si O O O Si O O Si Si Si O O Si O O O Si O O Si Si O O O O O Si Si O O O Si Si O O Si O O Si O O O O O O O O O Si O Si Si O O O O Si Si O O Si Hf O O O Hf Hf O O O Hf O Hf O Hf Hf O O Hf Hf O O O O Hf O O O O Hf Hf O Hf Hf O O O O O O O O O Hf Hf Hf Hf O O O O O Hf O O Hf O O O O Hf O O O Hf Hf O O O Hf O O O O O O O O O O P O O O P O O O Ti P O P O P O Ti O O O P", "tags": "100010111010110001101101111100110011101101010001000101011110010100001000112212121111212222222122211212122112112211121222122111111112122211221221111111111111111111111111111", "positions_angstrom": [[10.235, 2.106, 11.116], [0.514, 7.755, 8.027], [7.578, 5.099, 6.065], [5.448, 2.96, 7.419], [0.324, 10.127, 12.059], [6.96, 9.418, 5.848], [8.041, 6.481, 11.736], [8.76, 2.604, 10.614], [3.121, 0.238, 9.569], [1.35, 4.02, 5.481], [6.112, 8.239, 11.465], [0.034, 3.964, 6.465], [1.99, 0.887, 10.494], [4.542, 10.296, 12.931], [3.249, 5.728, 5.711], [6.077, 6.374, 8.319], [7.47, 6.648, 5.491], [9.65, 6.125, 9.582], [0.881, 1.086, 11.635], [3.808, 7.034, 6.475], [4.235, 4.465, 11.385], [8.587, 4.075, 11.218], [5.039, 7.69, 5.646], [8.071, 4.258, 14.832], [1.505, 7.744, 11.785], [7.818, 1.194, 10.712], [8.177, 2.788, 9.039], [6.464, 6.633, 11.362], [6.71, 7.757, 7.752], [0.316, 5.029, 7.657], [7.868, 1.148, 9.06], [4.778, 9.128, 11.74], [4.504, 6.445, 7.849], [2.979, 3.756, 7.552], [3.644, 5.889, 14.627], [4.213, 9.822, 10.387], [0.18, 5.525, 11.796], [4.164, 3.02, 8.376], [9.229, 5.575, 11.059], [10.13, 8.159, 13.612], [4.05, 3.232, 5.228], [1.778, 6.155, 9.691], [5.555, 2.891, 5.813], [0.894, 8.826, 12.839], [9.461, 0.794, 8.659], [3.743, 1.508, 8.785], [9.966, 0.881, 7.13], [3.957, 8.04, 12.686], [0.534, 10.145, 6.817], [2.902, 4.169, 5.961], [2.411, 9.718, 8.556], [6.334, 6.22, 9.833], [6.595, 4.036, 5.301], [4.181, 3.187, 12.425], [0.008, 2.388, 6.853], [8.731, 2.774, 14.931], [5.387, 5.526, 11.925], [2.849, 5.262, 11.729], [2.075, 9.335, 13.884], [0.559, 6.25, 8.668], [9.084, 4.483, 5.9], [3.681, 9.18, 13.838], [1.488, 8.949, 7.471], [4.381, 3.878, 9.827], [8.576, 0.774, 6.32], [6.12, 1.372, 5.638], [6.996, 5.216, 7.6], [7.029, 0.372, 6.574], [1.595, 6.184, 11.326], [2.605, 8.134, 6.585], [6.599, 0.377, 8.198], [6.583, 7.89, 6.128], [8.258, 9.538, 16.937], [5.522, 6.326, 19.726], [6.908, 5.806, 24.566], [1.989, 0.558, 22.76], [2.288, 2.242, 19.165], [3.1, 9.305, 23.042], [8.299, 0.1, 18.66], [9.766, 4.056, 22.561], [8.156, 4.393, 18.973], [1.403, 5.492, 18.365], [9.184, 0.487, 15.9], [9.585, 4.217, 20.363], [4.466, 2.308, 24.53], [2.012, 9.642, 19.446], [0.514, 0.554, 24.147], [4.519, 0.558, 22.566], [9.715, 2.307, 24.521], [3.103, 2.307, 23.051], [8.35, 5.805, 23.038], [9.713, 5.81, 24.517], [6.91, 9.301, 24.566], [3.241, 2.206, 20.872], [1.657, 2.306, 24.574], [5.765, 0.552, 24.151], [4.517, 4.055, 22.567], [8.119, 7.478, 19.032], [0.831, 0.885, 19.484], [7.236, 4.053, 22.759], [8.28, 6.04, 17.585], [5.763, 7.553, 24.144], [2.279, 3.799, 14.466], [5.764, 4.054, 24.152], [8.352, 2.305, 23.044], [8.449, 5.953, 21.022], [8.702, 7.544, 16.163], [1.986, 4.056, 22.76], [0.827, 3.703, 19.258], [3.442, 0.515, 18.952], [9.764, 7.554, 22.555], [7.236, 0.554, 22.756], [0.405, 5.941, 20.195], [5.163, 5.986, 17.283], [6.908, 2.662, 18.524], [0.511, 4.055, 24.149], [6.67, 7.739, 20.543], [3.1, 5.807, 23.044], [1.656, 5.808, 24.568], [9.768, 0.559, 22.559], [3.19, 9.422, 20.96], [4.514, 7.553, 22.56], [6.909, 2.302, 24.57], [4.721, 0.513, 20.498], [8.944, 2.299, 20.734], [10.831, 9.213, 20.52], [9.452, 0.366, 20.228], [6.245, 1.65, 20.025], [5.428, 4.013, 18.779], [1.554, 7.646, 18.455], [3.217, 2.644, 17.424], [0.511, 7.555, 24.141], [8.342, 9.116, 20.98], [1.983, 7.556, 22.749], [4.466, 9.303, 24.516], [8.35, 9.304, 23.036], [5.513, 5.402, 15.238], [5.734, 9.308, 20.236], [7.234, 7.555, 22.749], [1.658, 9.302, 24.566], [9.77, 7.546, 20.443], [9.715, 9.306, 24.512], [4.465, 5.808, 24.522], [10.135, 5.701, 17.462], [4.729, 3.648, 15.762], [10.829, 2.391, 16.368], [10.124, 8.97, 17.78], [1.718, 1.676, 12.905], [6.964, 9.707, 15.14], [6.124, 7.314, 14.97], [3.358, 5.34, 19.026], [2.298, 5.258, 14.992], [4.428, 9.046, 15.296], [9.151, 5.389, 14.472], [2.152, 5.219, 16.511], [0.992, 8.551, 17.234], [6.736, 4.429, 13.965], [1.961, 9.702, 17.288], [5.587, 1.774, 17.136], [3.132, 2.416, 13.692], [9.425, 1.999, 16.167], [1.174, 5.994, 14.31], [4.343, 2.335, 16.432], [0.945, 7.778, 15.966], [5.947, 8.694, 15.629], [7.383, 4.762, 16.292], [10.039, 6.921, 14.905], [6.245, 8.657, 17.142], [3.818, 1.477, 15.246], [8.488, 2.366, 17.336], [4.854, 5.418, 18.67]]}, "notes_on_the_results": {"note": "This is one small cell. Its step scatters from cell to cell by 0.6 to 1.2 V, depending on the layer, so only the mean of many is a prediction. A state's shares are as the DFT code divides it among the atoms, and another division would give other shares. In 32 of the 112 cells in the mean, cutting 3 bonds or fewer would part the two films. The other 80 have a mean shift of −0.44 ± 0.11 V."}, "run_times": ["melt and quench of 2 cells with the learned potential PET-MAD, 64 runs (171 atoms): 2,286 to 6,537 s each on 4 vCPUs (AMD EPYC, Intel Xeon).", "r²SCAN relaxation, 127 runs (171 atoms): 95 to 1,172 s each on 16 vCPUs (AMD EPYC, Intel Xeon).", "HSE06 single point, 3 runs (171 atoms): 509 to 821 s each on 16 vCPUs (AMD EPYC, Intel Xeon)."]}